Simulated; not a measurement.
{"formula": "LaNi12B6", "space_group": "Cmc2_1", "property": "sound speeds, the Debye temperature, and rough estimates of the thermal conductivity", "method": {"name": "Christoffel's equation for sound, starting from the crystal as relaxed in BEEF-vdW", "program": "VASP 6.6.1", "in_general": "The elastic constants, from strained cells in the ground state's own method, give the speeds and the Debye temperature. Cahill's model gives the conductivity of a glass, and Slack's formula a rough one for the crystal, with no scattering calculated and the anharmonicity guessed from Poisson's ratio. In our test on 51 measured crystals, with r²SCAN's elastic constants, Slack's was typically off by a factor of 2.6, either way. The ground state's own program gives the stresses. Our own scripts fit the elastic constants to them, and apply the published formulas."}, "values": {"longitudinal_sound_speed_of_a_polycrystal_in_km/s": null, "shear_sound_speed_of_a_polycrystal_in_km/s": null, "Debye_mean_of_the_sound_speeds_in_km/s": null, "highest_sound_speed_in_any_direction_in_km/s": null, "lowest_sound_speed_in_any_direction_in_km/s": null, "acoustic_impedance_of_a_polycrystal_in_MRayl": null, "Debye_temperature_from_the_elastic_constants_in_K": null, "least_lattice_thermal_conductivity_at_300_K_by_Cahill's_model_in_W/(m_K)": null, "lattice_thermal_conductivity_at_300_K_by_Slack's_formula_in_W/(m_K)": null}, "structure": {"cell": {"a": 9.657, "b": 7.45, "c": 11.148}, "sites": [["La", "4a", 0, 0.1674, -0.0005], ["Ni", "4a", 0, 0.2229, 0.3997], ["Ni", "4a", 0, 0.4308, 0.5843], ["Ni", "8b", 0.1331, 0.0132, 0.2434], ["Ni", "8b", 0.1327, 0.3274, 0.7647], ["Ni", "8b", 0.1325, 0.3427, 0.225], ["Ni", "8b", 0.1819, 0.1881, 0.5624], ["Ni", "8b", 0.1906, 0.4658, 0.4326], ["B", "4a", 0, 0.1646, 0.6667], ["B", "4a", 0, 0.4858, 0.338], ["B", "8b", 0.2056, 0.1918, 0.3779], ["B", "8b", 0.2134, 0.4629, 0.6137]], "relaxed_in": "BEEF-vdW", "starting_structure": "a measured one from the Crystallography Open Database"}, "notes_on_the_results": {"notes": ["Sound, from the elastic constants by VASP's BEEF-vdW: not settled, since a strained cell's calculation failed."]}, "run_times": {"this_calculation": ["The learned potential PET-OMat, finite-difference Hessian to precondition DFT's relaxation, 3 runs (38 atoms): 33 to 34 s each on 4 vCPUs (AMD EPYC), summing to 1.7 min.", "VASP, BEEF-vdW relaxation in a fixed cell for the elastic constants (38 atoms, 600 k-points, 6 steps): 8.1 h on 32 vCPUs (AMD EPYC).", "VASP, BEEF-vdW relaxation in a fixed cell for the elastic constants, unfinished (38 atoms, 600 k-points): 10 h on 32 vCPUs (AMD EPYC).", "Together these used 592 vCPU-hours."]}}